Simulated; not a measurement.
{"formula": "CaBi2Se4", "space_group": "R-3m", "property": "one free layer's structure and bands, and the energy to peel it off the crystal", "method": {"name": "r²SCAN+rVV10, with HSE06 for the gap that is marked so", "program": "dft", "known_error": "In our tests its exfoliation energies lay within the wide scatter of measurements for three crystals and 35% under the one measurement for a fourth, the gaps of 11 monolayers were on average a fifth narrower than tunnelling spectra give on a substrate (which itself narrows them), and the ionisation energies of three dichalcogenides were within 0.15 eV of the usual values on a substrate, so that with the narrow gaps their affinities came out 0.4 to 0.6 eV too large, while wide-gap BN's ionisation energy was 1.5 eV too small. Those tests were all without HSE06."}, "notes": ["The layer's other figures leave out spin–orbit coupling.", "The shortest contact between the crystal's layers is Se–Se.", "The layer was relaxed with about 14 Å of vacuum between its images, keeping its symmetry, and wasn't tested for distortions or unstable vibrations. Its cell is converged to about 0.3% by its stress, with any steps made between relaxations in fixed cells.", "The space group and the ground state are the bulk crystal's, as are the sizes of the errors in the later notes, though their warnings about the method hold for the layer too.", "The remaining notes are on the crystal's structure and ground state.", "The ground state's two gaps alone don't show whether spin–orbit coupling has inverted the bands.", "Without spin–orbit coupling, the gap in r²SCAN+rVV10 of a compound of Pb, Bi or Po can be far wider than the real one, as it is in PbTe and Bi₂Te₃.", "With spin–orbit coupling a gap in r²SCAN+rVV10 is usually too narrow, unless the bands are inverted, so it needn't be nearer the real one than the gap without."], "caution": "Some of these results are doubtful; see the notes after them.", "structure": {"free_layer": {"layer_group_in_its_standard_setting": "p-3m1", "cell": {"a": 4.149, "b": 4.149, "gamma": 120.0}, "columns": ["element", "x", "y", "height_Å"], "atoms": [["Ca", 0.0, 0.0, 0.0], ["Bi", 0.6667, 0.3333, -3.673], ["Bi", 0.3333, 0.6667, 3.673], ["Se", 0.0, 0.0, -5.208], ["Se", 0.3333, 0.6667, -1.698], ["Se", 0.6667, 0.3333, 1.698], ["Se", 0.0, 0.0, 5.208]], "relaxed_in": "r²SCAN+rVV10"}, "bulk_crystal": {"cell": {"a": 4.159, "c": 39.674}, "sites": [["Ca", "3a", 0, 0, 0], ["Bi", "6c", 0, 0, 0.4257], ["Se", "6c", 0, 0, 0.131], ["Se", "6c", 0, 0, 0.2906]], "relaxed_in": "r²SCAN+rVV10", "starting_structure": "a calculated one from the Alexandria database"}}, "values": {"exfoliation_energy_meV_per_Å2": 17.9, "exfoliation_energy_meV_per_atom": 38, "layer_band_gap_eV": 1.66, "layer_gap_is_direct": false, "layer_least_direct_gap_eV": 1.94, "layer_valence_top_at": "a point 0.3 of the way from Γ to K", "layer_conduction_bottom_at": "Γ", "layer_band_gap_hse06_eV": 1.9, "layer_band_gap_with_spin_orbit_eV": 0.99, "layer_ionisation_energy_eV": 6.31, "layer_electron_affinity_eV": 4.65, "layer_magnetic_order": "none", "layer_thickness_between_outermost_nuclei_Å": 10.42, "layer_strain_when_freed_percent": -0.2, "layer_spacing_in_the_crystal_Å": 13.22, "shortest_contact_between_layers_Å": 3.71}, "ground_state": {"method": "r²SCAN+rVV10", "program": "dft", "energy_above_hull_meV_per_atom": 19, "magnetic_order": "none"}, "notes_on_the_results": {"notes": ["Where the edges lie is less sure than the gap, since other valleys may come close.", "In HSE06, by the DFT code, at the same positions and without spin–orbit coupling, the layer's gap is 1.90 eV, indirect by 0.28 eV. The crystal's gap in HSE06 is 1.31 eV.", "In the DFT code's r²SCAN+rVV10, the layer's gap is 0.99 eV with spin–orbit coupling and 1.65 eV without."]}, "run_times": {"this_property": ["r²SCAN+rVV10 single point, 8 runs (7 atoms): from 6 s (25 k-points, cell with vacuum) to 11 s (72 k-points) on 4 vCPUs (AMD EPYC), summing to 64 s.", "r²SCAN+rVV10 relaxation in a fixed cell, 3 runs (7 atoms, 36 k-points, cell with vacuum): from 9 s (4 steps) to 14 s (6 steps) on 4 vCPUs (AMD EPYC), summing to 36 s.", "r²SCAN+rVV10 single point with band energies, 4 runs (7 atoms, 36 k-points, cell with vacuum): from 11 s (bands at 33 k-points) to 24 s (bands at 26 k-points) on 4 vCPUs (AMD EPYC), summing to 64 s.", "HSE06 single point with band energies (7 atoms, 36 k-points, bands at 2 k-points, cell with vacuum): 25 s on 16 vCPUs (AMD EPYC).", "HSE06 single point (7 atoms, 100 k-points): 18 s on 16 vCPUs (AMD EPYC).", "r²SCAN+rVV10+SOC single point with band energies, 2 runs (7 atoms, 25 k-points, cell with vacuum): 10 s (bands at 10 k-points) and 10 s (with a search for the band edges over many further k-points) on 16 vCPUs (AMD EPYC).", "Together these used 28 vCPU-minutes."]}}